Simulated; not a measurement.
{"formula": "Rb4AgCl6", "space_group": "P4/mnc", "property": "electric field gradients and quadrupole couplings", "method": {"name": "r²SCAN+rVV10", "program": "dft", "known_error": "In our tests on 74 crystals, none a known magnet or with a U, 83 quadrupole couplings lay typically 10% from the measured ones, but small ones can be far off, and in four salts with nearly degenerate d orbitals Fe's Mössbauer splittings were mostly 1.6 to 3 times too large."}, "notes": ["The gradients are for atoms at rest. Vzz is the tensor's principal value of largest size. A coupling is the size of eQVzz/h, for the isotope's tabulated quadrupole moment Q (Stone, IAEA, INDC(NDS)-0833, 2021). A site's number counts its element's sites in the structure's order.", "The gradients are those of the magnetic state, whose order, uneven filling of the orbitals or slight distortion can give a site a gradient or an asymmetry that the structure's symmetry forbids. Where it makes a site's atoms differ, the largest is given. An NQR line leaves out the hyperfine field of that order, which would split it.", "The remaining notes are on the crystal's structure and ground state.", "Without a U, the gap in r²SCAN+rVV10 of a compound with moments on an open d shell can be several times too narrow.", "r²SCAN+rVV10 can choose the wrong magnetic order, or give one to a crystal that really has none."], "values": {"sites": {"Rb": {"Vzz_1e21_V_per_m2": -4.24, "asymmetry": 0.06, "isotope": "87Rb", "quadrupole_coupling_size_MHz": 13.7, "highest_NQR_line_MHz": 6.85}, "Ag": {"Vzz_1e21_V_per_m2": 6.84, "asymmetry": 0.0}, "Cl1": {"Vzz_1e21_V_per_m2": 16.6, "asymmetry": 0.0, "Vzz_axis": "along c (towards a neighbouring Ag)", "isotope": "35Cl", "quadrupole_coupling_size_MHz": 32.7, "highest_NQR_line_MHz": 16.4}, "Cl2": {"Vzz_1e21_V_per_m2": 6.8, "asymmetry": 0.1, "Vzz_axis": "at right angles to c (towards a neighbouring Ag)", "isotope": "35Cl", "quadrupole_coupling_size_MHz": 13.4, "highest_NQR_line_MHz": 6.72}}}, "structure": {"cell": {"a": 8.625, "c": 8.786}, "sites": [["Rb", "8g", 0.1536, 0.6536, 0.25], ["Ag", "2a", 0, 0, 0], ["Cl", "4e", 0, 0, 0.2745], ["Cl", "8h", 0.1176, 0.3064, 0]], "relaxed_in": "r²SCAN+rVV10", "starting_structure": "a calculated one from the Alexandria database"}, "ground_state": {"method": "r²SCAN+rVV10", "program": "dft", "energy_above_hull_meV_per_atom": 35, "magnetic_order": "antiferromagnetic"}, "notes_on_the_results": {"notes": ["By Löwdin's projections, Cl1's p orbital along the axis of Vzz holds 1.68 electrons, and the two across it 1.96 each on average; Cl2's p orbital along the axis of Vzz holds 1.84 electrons, and the two across it 1.94 each on average. These counts move charge from anions to cations, so they compare only between sites with like neighbours, and to about 0.03 electron. In our tests such counts followed large changes of a gradient, but not always those of about 10%."]}, "run_times": {"this_property": ["r²SCAN+rVV10 single point with electric field gradients (22 atoms, 54 k-points, spin-polarised): 40 s on 16 vCPUs (Intel Xeon).", "r²SCAN+rVV10 single point (22 atoms, 54 k-points, spin-polarised): 63 s on 16 vCPUs (Intel Xeon).", "Together these used 27 vCPU-minutes."]}}